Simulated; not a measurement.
{"film": "amorphous ZrO₂", "guest": "Ta", "charge": "+1", "method": "Plane-wave PAW DFT in our DFT code, at Γ, in fixed periodic cells with one added atom of the guest. Many starts were proposed by a learned potential, and r²SCAN found every structure here, with a cutoff of 330 eV, coarse grids and a held total spin. Energies are single points at those structures, with a free spin and the program's search for lower electronic states, in r²SCAN, r²SCAN+rVV10 and PBEsol at 570 eV, and in HSE06 and DD-PBE0 at 510 eV. (The cutoffs are smooth, and the program's warnings quote their upper ends, 10% higher.) Another method may prefer another site, spin or path than r²SCAN's. DD-PBE0 is PBE0 with 1/ε∞ of exact exchange, here 0.22. A full shell with a wide gap was tested for a magnetic state only in r²SCAN. There is no spin–orbit coupling, and no thermal or zero-point term. A cell's highest filled and lowest empty Kohn–Sham levels are given where they lie at the guest, shifted for its images, which can put them outside the gap.", "cells": "The film is modelled by 6 periodic cells, with no surface, which were chosen from 12 for a low energy and a wide gap. First the learned potential PET-MAD-S 1.6 quenched them from the melt at a median rate of about 70 K/ps, with springs to keep hot anions from pairing. r²SCAN, in an earlier build of our DFT code, then aged each by keeping whichever of over 100 local disturbances lowered it, and r²SCAN+rVV10 relaxed it to zero stress. This record uses 3 of them.", "check_against_measurements": "This film and charge haven't been checked. In the method's main check, which it missed, singly charged ions' barriers in SiO₂ and As₂Se₃ were about a quarter too low. Six looser comparisons were from 56% too low to 31% too high, and four disputed or doubtful measurements were missed by factors of 2 to 9.", "known_errors": "Cells' barriers scatter by a median 21% of their mean. A missed chain leaves a barrier too high, and a missed site too low. Searched twice as hard from another seed, 11 barriers under 2.8 eV moved by a mean of 7% (37% at worst). Higher ones are usually too high: 11 moved by a mean of 12% (39% at worst), mostly downwards. The RPA, at r²SCAN's structures, differed from 113 full shells' barriers by a mean of 4%, and VASP's r²SCAN from 14 barriers by 1%. In cells four times as large, 9 barriers at charge +1 moved by a mean of 1.4%, and 3 other saddles weren't found again. Real films have rarer and deeper traps, and other defects, than a few small cells do.", "film_alone": {"atoms_in_a_cell": {"O": 72, "Zr": 36}, "density_g_per_cm3": 5.51, "r²SCAN_permittivity_at_Γ_as_a_median_of_three_cells": {"static": 21.48, "optical": 4.61}, "gap_at_Γ_eV": {"r²SCAN": 4.1, "r²SCAN+rVV10": 4.09, "PBEsol": 3.59, "HSE06": 5.17, "DD-PBE0": 5.66}}, "definitions": "A cell's barrier is the highest top on the lowest chain of hops found that takes the guest from its lowest site to a site at least 10 Å away, and counts from the lowest site. The search, in r²SCAN, pulled the guest from the low sites in many directions, ran elastic bands between some of them, converged the saddles that mattered, and relaxed to both sides of each. The other methods were run only at the first site and r²SCAN's one or two highest tops, so they can miss their own highest. It's that atom's own barrier, with no field and no other defect. The charge is the whole cell's, and the barrier has no correction for its images. The film's strain energy is that of its atoms as they stand, with the guest taken away, over the untouched film. Its lasting change compares the last site with the first, each emptied and relaxed. Two of the film's atoms count as bonded up to 0.33 Å over their covalent radii's sum, unless both are Si, Ge, B or P and they share two or more N, O or C neighbours. A bond is listed as broken or made only if their distance also changes by over 0.5 Å, and a metal's contacts with metals, Si or Ge aren't listed.", "this_charge's_mean_energy_over_the_stablest_at_mid-gap_eV": {"r²SCAN": 4.01, "HSE06": 4.82}, "mean_barrier_eV": {"r²SCAN": 4.48, "r²SCAN+rVV10": 4.49, "PBEsol": 4.21, "HSE06": 4.54, "DD-PBE0": 4.53}, "methods_spread_percent_of_r²SCAN's": 7, "methods_agree_on_the_cells'_order": true, "rates": {"about": "log₁₀ of the rate a second of such a move, from each method's mean barrier, with an assumed prefactor of 10¹³ a second, no field, and the film and the charge unchanged. An error of 0.2 eV is 1.5 powers of ten at 400 °C.", "100 °C": {"r²SCAN": -47.5, "r²SCAN+rVV10": -47.6, "PBEsol": -43.9, "HSE06": -48.3, "DD-PBE0": -48.2, "r²SCAN's_slowest_and_fastest_cells": [-59.1, -32.5]}, "400 °C": {"r²SCAN": -20.5, "r²SCAN+rVV10": -20.6, "PBEsol": -18.5, "HSE06": -21.0, "DD-PBE0": -20.9, "r²SCAN's_slowest_and_fastest_cells": [-27.0, -12.2]}}, "by_cell": {"cell 1": {"search": "13 paths that a learned potential proposed, 293 pulls and 21 bands met 225 sites and 53 converged saddles, in 17,981 force calls, of which the last 361 gained little or nothing.", "barrier_eV": {"r²SCAN": 3.37, "r²SCAN+rVV10": 3.34, "PBEsol": 3.23, "HSE06": 3.62, "DD-PBE0": 3.6}, "r²SCAN": {"lowest_site": {"film's_bonds_changed": {"broken": {"Zr–O": 10}, "made": {"Zr–O": 10}}, "neighbours_Å": "O 2.06, O 2.09, O 2.16, O 2.18, O 2.19, O 2.34, O 2.84", "guest's_Bader_charge_e": 1.77, "cell's_moment_μB": 0, "highest_filled_level": {"over_the_film's_valence_edge_eV": 2.87, "share_on_the_guest": 0.33}, "film's_strain_energy_eV": 6.22, "atoms_within_3.6_Å_of_the_guest_xyz": "O 0.45 -0.54 1.94; O -0.52 -0.72 -1.90; O 0.80 -1.98 -0.37; O -1.39 1.12 1.26; O 1.09 1.85 0.44; O -0.93 1.68 -1.33; O -2.31 -1.25 1.09; Zr 1.70 -0.57 -2.25; Zr 2.94 0.72 0.34; Zr 0.98 2.52 -1.67; Zr -1.45 -0.33 2.86; Zr -0.25 2.77 1.84; Zr -3.44 0.11 0.04; Zr -1.77 0.68 -2.97; Zr -0.57 -2.87 -2.02; O 2.82 1.42 -1.69"}, "highest_top": {"distance_from_the_lowest_site_Å": 10.2, "film's_bonds_changed_since_then": {"broken": {"Zr–O": 11}, "made": {"Zr–O": 14}}, "neighbours_Å": "O 1.91, O 1.94, O 2.09, O 2.21, Zr 2.82", "guest's_Bader_charge_e": 1.52, "cell's_moment_μB": 0.0, "guest's_Hirshfeld_moment_μB": 0.17, "film's_strain_energy_eV": 4.64, "atoms_within_3.6_Å_of_the_guest_xyz": "O 0.74 -1.72 0.36; O -1.82 0.51 -0.46; O 0.98 1.45 1.14; O 0.08 1.81 -1.26; Zr -1.19 2.36 0.72; Zr 0.98 0.33 -2.62; Zr -2.57 -0.78 1.03; Zr 2.96 1.06 0.43; O -2.20 -2.27 -0.34; O 2.72 0.61 -1.58; O -1.07 -1.29 -2.78; O 0.69 -1.13 3.01; O -1.84 -0.02 2.89; Zr 2.19 -2.49 -0.90"}, "hops": [{"top_eV": 3.09, "top_is": "the highest point of a pull or a band, as no saddle converged", "neighbours_at_the_top_Å": "O 1.88, O 1.96, O 2.36, O 2.47, Zr 2.80, O 2.81, O 2.81", "next_site_eV": 0.73, "neighbours_there_Å": "O 2.01, O 2.02, O 2.08, O 2.15, O 2.23, O 2.62", "guest_moves_Å": 2.7, "film's_largest_move_Å": 1.7, "lesser_sites_passed": 5}, {"top_eV": 3.27, "top_is": "the highest point of a pull or a band, as no saddle converged", "neighbours_at_the_top_Å": "O 1.83, O 2.13, O 2.19, O 2.19, Zr 2.66, Zr 2.68, O 2.71", "next_site_eV": 1.28, "neighbours_there_Å": "O 2.04, O 2.09, O 2.16, O 2.16, O 2.16, O 2.35, Zr 2.72", "guest_moves_Å": 0.2, "film's_largest_move_Å": 1.1, "lesser_sites_passed": 1}, {"top_eV": 3.06, "neighbours_at_the_top_Å": "O 1.86, O 2.00, O 2.01, O 2.10, O 2.93, O 2.93", "next_site_eV": 0.25, "neighbours_there_Å": "O 2.04, O 2.20, O 2.24, O 2.26, O 2.28, O 2.31, O 2.34", "guest_moves_Å": 3.6, "film's_largest_move_Å": 1.0, "lesser_sites_passed": 3}, {"top_eV": 2.94, "neighbours_at_the_top_Å": "O 1.99, O 2.02, O 2.05, O 2.15, O 2.29, Zr 2.77, O 2.91", "next_site_eV": 1.84, "neighbours_there_Å": "O 1.98, O 2.05, O 2.06, O 2.08, O 2.20, Zr 2.69", "guest_moves_Å": 4.9, "film's_largest_move_Å": 0.9, "lesser_sites_passed": 6}, {"top_eV": 3.2, "neighbours_at_the_top_Å": "O 1.99, O 2.00, O 2.00, O 2.24, O 2.67, O 2.92, O 2.93", "next_site_eV": 1.95, "neighbours_there_Å": "O 1.93, O 2.02, O 2.06, O 2.07, O 2.47, O 2.63", "guest_moves_Å": 2.2, "film's_largest_move_Å": 0.9, "lesser_sites_passed": 3}, {"top_eV": 3.37, "neighbours_at_the_top_Å": "O 1.91, O 1.94, O 2.09, O 2.21, Zr 2.82", "next_site_eV": 2.52, "neighbours_there_Å": "O 1.95, O 2.01, O 2.16, O 2.17, O 2.21, Zr 2.66", "guest_moves_Å": 2.0, "film's_largest_move_Å": 1.4, "lesser_sites_passed": 3}], "film's_bonds_changed_at_the_end": {"broken": {"Zr–O": 11}, "made": {"Zr–O": 14}}, "lasting_change_in_the_film_eV": -0.45}}, "cell 2": {"search": "8 paths that a learned potential proposed, 206 pulls and 15 bands met 156 sites and 32 converged saddles, in 11,732 force calls, of which the last 4,912 gained little or nothing.", "barrier_eV": {"r²SCAN": 5.34, "r²SCAN+rVV10": 5.39, "PBEsol": 5.05, "HSE06": 5.2, "DD-PBE0": 5.24}, "r²SCAN": {"lowest_site": {"film's_bonds_changed": {"broken": {"Zr–O": 9}, "made": {"Zr–O": 9}}, "neighbours_Å": "O 2.00, O 2.02, O 2.09, O 2.10, O 2.16, O 2.32", "guest's_Bader_charge_e": 2.03, "cell's_moment_μB": 0, "film's_strain_energy_eV": 7.32, "atoms_within_3.6_Å_of_the_guest_xyz": "O 0.85 -0.75 1.64; O -1.13 -0.84 -1.44; O 1.25 0.62 -1.55; O -1.27 1.58 -0.54; O -1.84 -0.35 1.07; O 1.20 1.88 0.64; Zr -1.05 -2.13 1.81; Zr -0.29 -2.84 -0.99; Zr -2.81 0.47 -1.41; Zr 2.45 -0.99 -1.79; O -0.71 0.96 3.05; O 0.92 -2.05 -2.62; Zr -0.07 2.74 2.16; Zr 2.01 2.61 -1.23; Zr 2.39 -2.23 1.33; O 3.39 -1.01 0.05; O 0.50 -3.35 1.12"}, "highest_top": {"distance_from_the_lowest_site_Å": 9.3, "film's_bonds_changed_since_then": {"broken": {"Zr–O": 14}, "made": {"Zr–O": 12}}, "neighbours_Å": "O 1.94, O 1.99, O 2.02, O 2.27, O 2.39, O 2.61", "guest's_Bader_charge_e": 1.76, "cell's_moment_μB": 0, "lowest_empty_level": {"over_the_film's_valence_edge_eV": 3.77, "share_on_the_guest": 0.32}, "film's_strain_energy_eV": 6.69, "atoms_within_3.6_Å_of_the_guest_xyz": "O 1.08 1.09 1.19; O 0.04 -1.89 -0.62; O -1.17 1.64 0.19; O -1.11 0.12 -1.98; O -2.07 -0.92 0.74; O 2.41 -0.23 -0.97; Zr -0.06 2.20 -1.61; Zr 1.15 -0.62 2.49; Zr 2.09 -2.17 -0.39; O -0.52 -2.09 2.29; Zr -3.03 -0.48 -1.15; O -0.53 0.54 3.25; Zr -1.41 2.26 2.07; Zr -0.58 -2.08 -2.68; Zr -1.64 -3.04 0.56"}, "hops": [{"top_eV": 4.66, "neighbours_at_the_top_Å": "O 1.98, O 2.02, O 2.10, O 2.17, O 2.42, O 2.58", "next_site_eV": 1.56, "neighbours_there_Å": "O 2.01, O 2.03, O 2.06, O 2.12, O 2.17, O 2.24, Zr 2.73, O 2.96", "guest_moves_Å": 2.8, "film's_largest_move_Å": 2.8, "lesser_sites_passed": 1}, {"top_eV": 4.44, "neighbours_at_the_top_Å": "O 1.99, O 2.00, O 2.01, O 2.12, O 2.24, O 2.42", "next_site_eV": 2.28, "neighbours_there_Å": "O 1.99, O 2.00, O 2.02, O 2.10, O 2.15, O 2.26, Zr 2.66", "guest_moves_Å": 2.7, "film's_largest_move_Å": 2.7, "lesser_sites_passed": 3}, {"top_eV": 3.93, "neighbours_at_the_top_Å": "O 1.92, O 1.93, O 2.04, O 2.16, O 2.39, Zr 2.69", "next_site_eV": 0.81, "neighbours_there_Å": "O 1.93, O 2.00, O 2.05, O 2.07, O 2.18, O 2.92", "guest_moves_Å": 3.4, "film's_largest_move_Å": 0.8, "lesser_sites_passed": 2}, {"top_eV": 3.17, "neighbours_at_the_top_Å": "O 1.91, O 1.97, O 2.10, O 2.43, O 2.51, Zr 2.79", "next_site_eV": 2.08, "neighbours_there_Å": "O 2.01, O 2.03, O 2.14, O 2.21, O 2.26, O 2.33, Zr 2.76", "guest_moves_Å": 3.0, "film's_largest_move_Å": 0.7, "lesser_sites_passed": 5}, {"top_eV": 4.59, "neighbours_at_the_top_Å": "O 1.94, O 1.98, O 2.33, O 2.40, O 2.96", "next_site_eV": 2.67, "neighbours_there_Å": "O 1.96, O 2.04, O 2.10, O 2.17, O 2.19", "guest_moves_Å": 2.6, "film's_largest_move_Å": 0.6}, {"top_eV": 5.34, "neighbours_at_the_top_Å": "O 1.94, O 1.99, O 2.02, O 2.27, O 2.39, O 2.61", "next_site_eV": 4.14, "neighbours_there_Å": "O 2.05, O 2.13, O 2.15, O 2.20, O 2.21, O 2.27, O 2.32, Zr 2.61", "guest_moves_Å": 3.3, "film's_largest_move_Å": 1.1, "lesser_sites_passed": 2}], "film's_bonds_changed_at_the_end": {"broken": {"Zr–O": 11}, "made": {"Zr–O": 13}}, "lasting_change_in_the_film_eV": -1.26}}, "cell 3": {"search": "10 paths that a learned potential proposed, 293 pulls and 10 bands met 279 sites and 35 converged saddles, in 18,229 force calls, of which the last 3,021 gained little or nothing.", "barrier_eV": {"r²SCAN": 4.75, "r²SCAN+rVV10": 4.74, "PBEsol": 4.36, "HSE06": 4.78, "DD-PBE0": 4.75}, "r²SCAN": {"lowest_site": {"film's_bonds_changed": {"broken": {"Zr–O": 15}, "made": {"Zr–O": 14}}, "neighbours_Å": "O 1.98, O 2.00, O 2.02, O 2.13, O 2.15, O 2.19", "guest's_Bader_charge_e": 2.33, "cell's_moment_μB": 0.0, "guest's_Hirshfeld_moment_μB": 0.01, "film's_strain_energy_eV": 8.66, "atoms_within_3.6_Å_of_the_guest_xyz": "O -1.63 -0.43 -1.04; O -0.29 -1.74 0.95; O 1.04 0.96 1.44; O 0.42 0.76 -1.95; O 1.90 -1.01 0.07; O -0.72 2.07 -0.02; Zr -0.72 1.86 2.18; Zr 2.40 -0.37 2.12; Zr -2.06 -1.36 2.12; Zr 1.28 -3.12 0.37; Zr 0.44 2.90 -1.72; Zr -1.68 0.58 -2.95; O 0.32 -3.15 -1.52; O -3.38 -0.35 1.03"}, "highest_top": {"distance_from_the_lowest_site_Å": 3.2, "film's_bonds_changed_since_then": {"broken": {"Zr–O": 9}, "made": {"Zr–O": 6}}, "neighbours_Å": "O 2.02, O 2.04, O 2.06, O 2.09, O 2.10, O 2.44", "guest's_Bader_charge_e": 2.01, "cell's_moment_μB": 2.0, "guest's_Hirshfeld_moment_μB": 0.49, "film's_strain_energy_eV": 8.66, "atoms_within_3.6_Å_of_the_guest_xyz": "O -0.19 1.98 -0.36; O 0.27 -1.80 0.90; O -1.95 -0.53 -0.41; O 1.97 -0.40 -0.58; O 0.82 0.85 1.74; O -0.28 -1.65 -1.78; Zr -2.31 1.50 -0.04; Zr -1.81 -1.53 1.50; Zr 1.41 -2.53 -0.84; Zr 2.78 -0.41 1.50; O -0.82 -0.91 3.16; Zr -1.18 1.06 3.07; O -1.95 2.04 -2.04; Zr 0.62 3.06 1.64; Zr 2.29 0.05 -2.72; O -1.71 2.64 1.72"}, "hops": [{"top_eV": 3.99, "top_is": "the highest point of a pull or a band, as no saddle converged", "neighbours_at_the_top_Å": "O 1.84, O 1.86, O 1.95, O 2.88, Zr 3.17", "next_site_eV": 2.62, "neighbours_there_Å": "O 1.91, O 1.97, O 2.00, O 2.00, O 2.88, O 2.95, Zr 2.99", "guest_moves_Å": 2.5, "film's_largest_move_Å": 1.7, "lesser_sites_passed": 5}, {"top_eV": 4.75, "neighbours_at_the_top_Å": "O 2.02, O 2.04, O 2.06, O 2.09, O 2.10, O 2.44", "next_site_eV": 3.26, "neighbours_there_Å": "O 2.00, O 2.01, O 2.05, O 2.10, O 2.10, O 2.26, Zr 2.70", "guest_moves_Å": 1.1, "film's_largest_move_Å": 1.9, "lesser_sites_passed": 1}, {"top_eV": 3.9, "neighbours_at_the_top_Å": "O 2.04, O 2.04, O 2.17, O 2.23, O 2.43, O 2.63", "next_site_eV": 2.17, "neighbours_there_Å": "O 2.15, O 2.17, O 2.21, O 2.22, O 2.25, O 2.27, O 2.28", "guest_moves_Å": 1.8, "film's_largest_move_Å": 1.5, "lesser_sites_passed": 1}, {"top_eV": 2.97, "top_is": "the highest point of a pull or a band, as no saddle converged", "neighbours_at_the_top_Å": "O 1.99, O 2.08, O 2.12, O 2.27, O 2.47, O 2.48, O 2.54", "next_site_eV": 2.35, "neighbours_there_Å": "O 1.97, O 2.07, O 2.11, O 2.13, O 2.33, O 2.66", "guest_moves_Å": 0.3, "film's_largest_move_Å": 0.8}, {"top_eV": 2.95, "neighbours_at_the_top_Å": "O 1.90, O 1.95, O 1.95, O 2.51", "next_site_eV": 1.27, "neighbours_there_Å": "O 1.96, O 2.01, O 2.04, O 2.11, O 2.32", "guest_moves_Å": 1.7, "film's_largest_move_Å": 0.8}, {"top_eV": 4.46, "top_is": "the highest point of a pull or a band, as no saddle converged", "neighbours_at_the_top_Å": "O 1.86, O 1.92, O 1.97, O 2.09, O 2.86", "next_site_eV": 1.64, "neighbours_there_Å": "O 2.05, O 2.09, O 2.14, O 2.16, O 2.21, O 2.29, O 2.36", "guest_moves_Å": 5.2, "film's_largest_move_Å": 1.3, "lesser_sites_passed": 5}], "film's_bonds_changed_at_the_end": {"broken": {"Zr–O": 8}, "made": {"Zr–O": 8}}, "lasting_change_in_the_film_eV": -1.6}}}, "doubts": ["Some of these results are doubtful; see the notes after them."], "notes_on_the_results": {"doubts": ["The search in cell 1 was still finding lower chains or sites near its end.", "At the lowest site in cell 3, in r²SCAN, r²SCAN+rVV10, PBEsol, HSE06 and DD-PBE0, an electron lies in the film, away from the guest.", "At the lowest site in cell 3, the state in r²SCAN, r²SCAN+rVV10, PBEsol, HSE06 and DD-PBE0 has a moment of about 0 μB, but the structure was found with 2.", "At the lowest site in cell 3, the program questions the state or energy in r²SCAN, r²SCAN+rVV10 and PBEsol (unconfirmed_state).", "At the highest top in cell 3, in r²SCAN, r²SCAN+rVV10, PBEsol, HSE06 and DD-PBE0, an electron lies in the film, away from the guest."]}, "run_times": ["further relaxations at one charge, in r²SCAN at the searches' cutoff, in our DFT code, 3 runs (109 atoms): 86 to 177 s each on one H100.", "a stretch of the search for hops, in r²SCAN at the searches' cutoff, in our DFT code, 6 runs (109 atoms): 432 to 2,856 s each on one H100.", "searches for saddles and their ends with a learned potential, and not DFT, 6 runs (109 atoms): 509 to 860 s each on one shared H100.", "saddles from proposed paths, in r²SCAN at the searches' cutoff, in our DFT code, 3 runs (109 atoms): 238 to 676 s each on one H100.", "single points in r²SCAN, with the search for lower states, in our DFT code, 12 runs (108 to 109 atoms): 95 to 2,702 s each on 8 vCPUs (AMD EPYC 9755).", "single points in r²SCAN, then r²SCAN+rVV10, then PBEsol, with the search for lower states, in our DFT code, 7 runs (109 atoms): 484 to 1,587 s each on 8 vCPUs (AMD EPYC 9755).", "single points in HSE06, then DD-PBE0, with the search for lower states, in our DFT code, 7 runs (109 atoms): 48 to 68 s each on one H100.", "relaxations of the film with the guest taken out, in r²SCAN at the searches' cutoff, in our DFT code, 3 runs (108 atoms): 408 to 727 s each on 4 vCPUs (AMD EPYC 9755).", "bands that could complete a lower chain, in r²SCAN at the searches' cutoff, in our DFT code (109 atoms): 71 s on one H100."]}